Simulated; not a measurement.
{"formula": "Mg3Rh3CuGa2", "space_group": "P-62m", "property": "optical response and colour of a metal", "method": {"name": "r²SCAN", "program": "dft", "known_error": "In our tests on 21 metals, its reflectance near 633 nm missed the measured one by 4 percentage points in the median, but by 19 to 28 in copper, TiN and AuAl₂, and in an earlier test by 38 in VN."}, "notes": ["The spectrum is that of independent particles, without local fields or spin–orbit coupling. The free electrons' damping isn't calculated, but taken as 0.1 eV. The transitions between bands are smeared by 0.1 eV, and their lifetimes, which would smooth peaks and dips, are left out.", "A reflectance is a flat surface's at normal incidence, and the colour is that of its mirror reflection in daylight. They and ε are means over polarisations. The film is free-standing and has that mean ε, and the sunlight is AM1.5G. The sphere is far smaller than the wavelength, and a value for a range is a mean over photon energy.", "The lowest plasmon is taken as the first energy at which ε₁ rises through zero with an ε₂ under 2, or under 5 if that zero is sharp. The strongest peak of energy loss can lie far higher. Over 8 eV ε₁ often grazes zero, so the plasmon can be many eV wide, and another zero could have counted. Its energy hasn't been tested against measurement."], "values": {"unscreened_plasma_energy_of_free_electrons_eV": 5.0, "least_unscreened_plasma_energy_over_polarisations_eV": 4.34, "polarisation_of_plasmon_and_onset": "across c", "lowest_plasmon_eV": 14.39, "interband_onset_eV": null, "reflectance_percent": {"450 nm": 50, "550 nm": 52, "633 nm": 56, "650 nm": 57}, "permittivity_at_633_nm": {"ε1": -2.7, "ε2": 14}, "interband_ε2": {"0.5 eV": 37, "0.75 eV": 32, "1 eV": 35, "1.25 eV": 23, "1.5 eV": 19, "2 eV": 14, "3 eV": 12, "5 eV": 8.7}, "plasmonic_quality_−ε1/ε2_at_633_nm": 0.19, "colour_CIELAB": {"L*": 78, "a*": 3, "b*": 3, "C*": 4}, "sunlight_absorbed_by_an_opaque_piece_percent": 41, "daylight_through_a_10_nm_film_percent": 33, "width_of_hyperbolic_range_eV": 0.0, "absorption_of_a_small_sphere_in_water_um2_per_um3": {"400 to 700 nm": 18, "700 to 1350 nm": 5.0}, "mean_interband_ε2_from_800_to_2500_nm": 28}, "structure": {"cell": {"a": 7.202, "c": 2.909}, "sites": [["Mg", "3f", 0.28, 0, 0], ["Rh", "3g", 0.617, 0, 0.5], ["Cu", "1b", 0, 0, 0.5], ["Ga", "2c", "1/3", "2/3", 0]], "relaxed_in": "r²SCAN", "starting_structure": "a calculated one from the Alexandria database"}, "ground_state": {"method": "r²SCAN", "program": "dft", "energy_above_hull_meV_per_atom": 109, "magnetic_order": "none"}, "notes_on_the_results": {"notes": ["The free electrons' plasma energy is 5.00 eV (5.3 across c and 4.3 along c). The plasmon is given for light polarised across c, where the crystal conducts best. That polarisation's ε₁ first rises through zero at 7.18 eV, but with an ε₂ of 4.2 that is too damped to count as a plasmon. With such a loss a zero counts only if its width is under a fifth of its energy, and this one's width is 2.57 eV. The lowest zero that is sharp, or has little loss, is the plasmon at 14.39 eV.", "For light polarised across c, the ε₂ of the transitions between bands is already over 1 at 0.3 eV, the lowest energy that is looked at, so no onset is given. A clear window, in which it stays under 1 just above the plasmon, is looked for only where the plasmon lies under 5 eV.", "At 633 nm, by axis, ε is −9.1 + 14i across c and 10 + 14i along c. Depending on the polarisation, it reflects 64% across c and 42% along c, a contrast of 22 points.", "The absorption of a small sphere of it in water has no strong, clear peak between 0.5 and 5 eV, but rises to 58 μm² per μm³ by 5 eV. The sphere's plasmon needs ε₁ near −3.5 and a small ε₂.", "From 0.95 eV to 5.14 eV, ε₁ is negative for one polarisation and positive for another, and that is the widest of several such stretches. But to count as hyperbolic it has to be larger in size than ε₂ in both, and no such range is 0.05 eV wide. Within that stretch it comes nearest at 1.62 eV, where ε is −17 + 20i across c and 10 + 13i along c."]}, "run_times": {"this_property": ["r²SCAN single point with independent-particle optics (9 atoms, 540 k-points, 121 bands, k·p interpolation between the k-points): 2.7 min on 4 vCPUs (Intel Xeon)."]}}